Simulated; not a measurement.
{"formula": "La5ScIn6", "space_group": "Immm", "property": "plasma frequency and Fermi velocity", "method": {"name": "r²SCAN", "program": "The DFT code and BoltzTraP2 26.3.1", "known_error": "In our tests on 28 metals, its plasma frequencies missed the measured ones by 13% in the median and were mostly too high, most of all in the magnets Fe and FeSn, at 1.7 and 2.6 times the measured."}, "notes": ["BoltzTraP2 interpolated the bands from 711 irreducible k-points. The sums over the Fermi surface are at 300 K, without spin–orbit coupling. The plasma frequency is Drude's, unscreened. All electrons are taken to have one mean free path λ, which isn't calculated. Correlations that make electrons heavier are left out."], "values": {"plasma_frequency_eV": 2.58, "rms_fermi_velocity_1e5_m_per_s": 3.93, "resistivity_times_mean_free_path_1e-16_ohm_m2": 33.7, "lowest_plasma_frequency_eV": 2.21, "highest_plasma_frequency_eV": 2.99, "resistivity_times_mean_free_path_along_best_axis_1e-16_ohm_m2": 25.5, "resistivity_times_mean_free_path_along_worst_axis_1e-16_ohm_m2": 43.8}, "structure": {"cell": {"a": 5.515, "b": 7.718, "c": 16.55}, "sites": [["La", "2a", 0, 0, 0], ["La", "4i", 0, 0, 0.3177], ["La", "4j", 0.5, 0, 0.1606], ["Sc", "2d", 0.5, 0, 0.5], ["In", "4h", 0, 0.2127, 0.5], ["In", "8l", 0, 0.2723, 0.1554]], "relaxed_in": "r²SCAN", "starting_structure": "a calculated one from the Alexandria database"}, "ground_state": {"method": "r²SCAN", "program": "dft", "energy_above_hull_meV_per_atom": 36, "magnetic_order": "none"}, "notes_on_the_results": {"notes": ["The plasma frequency is 2.99 eV along a, 2.47 along c and 2.21 along b, with a root mean square of 2.58. On their own k-mesh, these sums have 0.48 states per eV and atom at the Fermi level.", "The resistivity times λ is 25.5 × 10⁻¹⁶ Ω m² along a, 37.1 along c and 43.8 along b, with a harmonic mean of 33.7."]}, "run_times": {"this_property": ["r²SCAN single point with band energies, 7 runs (12 atoms, 135 k-points): from 12 s (bands at 42 k-points) to 48 s (bands at 711 k-points) on 16 vCPUs (AMD EPYC), summing to 3.2 min.", "BoltzTraP2, band interpolation and Boltzmann transport, 4 runs (12 atoms, 8 bands): from 2 s (42 irreducible k-points) to 5 s (711 irreducible k-points) on 4 vCPUs (AMD EPYC), summing to 12 s.", "Together these used 52 vCPU-minutes."]}}